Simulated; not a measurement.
{"formula": "CuZn2GaSe4", "space_group": "I-42m", "property": "point defect", "of": {"defect": "Fe on Zn's site"}, "method": {"name": "r²SCAN supercell at one k-point, searched from several starting structures in PBEsol, corrected for its size, and set against HSE06's band edges", "program": "VASP 6.6.1, with our DFT code for the band edges and the permittivity, and pydefect 0.10.1 for the correction", "known_error": "Twenty-nine levels of Ti to Cu, nearly all in tetrahedral semiconductors, were 0.2 eV from measured ones on average, but both in gaps of over 3.5 eV were 0.8 too high; formation energies were 0.5 eV off for Schottky and Frenkel pairs, nearly all in halides, and a like calculation of neutral oxygen vacancies was 0.8 eV off."}, "notes": ["Charges from +2 to −2 were calculated, in a supercell of 48 atoms whose images lie 10.5 Å apart. There, at one mean-value k-point, away from Γ, VASP relaxed 24 defect structures with PBEsol, and then, with r²SCAN, the best at each charge that the defect held. A relaxation stops, often at its first step in the second functional, once it is predicted to gain under 4 meV more in the first or 8 meV in the second, and that gain is counted. One that runs out of steps may have up to 50 meV left. The size correction (after Kumagai and Oba) uses a static permittivity of 10.3 to 10.5 by axis.", "The remaining notes are on the crystal's structure and ground state.", "r²SCAN puts Cu's and Ag's filled d levels too high, so such a compound's gap is typically 0.6 to 1.1 eV too narrow, and can close."], "caution": "Some of these results are doubtful; see the notes after them.", "structure": {"cell": {"a": 5.641, "c": 11.197}, "sites": [["Cu", "2a", 0, 0, 0], ["Zn", "4d", 0, 0.5, 0.25], ["Ga", "2b", 0, 0, 0.5], ["Se", "8i", 0.2492, 0.2492, 0.1226]], "relaxed_in": "r²SCAN", "starting_structure": "a calculated one from the Materials Project"}, "values": {"host_band_gap_eV": 1.8, "stable_charges": [1, 0, -1], "further_charges_may_be_stable": true, "transition_levels": [{"charges": "+1/0", "above_valence_band_eV": 0.51, "below_conduction_band_eV": 1.29}, {"charges": "0/-1", "above_valence_band_eV": 1.79, "below_conduction_band_eV": 0.01}], "formation_energy_with_fermi_level_at_valence_band_top_eV": {"+1": -0.28, "0": 0.23, "-1": 2.02}, "formation_energy_with_fermi_level_in_mid_gap_eV": 0.23, "growth_for_these_energies": {"favours_the_defect": "most", "chemical_potentials_from_elements_at_0_K_eV": {"Fe": -0.12, "Zn": -1.0}, "in_equilibrium_with": ["solid ZnSe from the Materials Project", "solid FeSe from the Materials Project"]}, "unpaired_electrons": {"+1": 5, "0": 4, "-1": 3}, "capture_of_a_carrier": {"charge_before": 1, "captures": "electron", "zero_phonon_line_eV": 1.29, "relaxation_energy_eV": 0.12, "mean_phonon_energy_meV": null, "huang_rhys_factor": null, "classical_barrier_to_nonradiative_capture_eV": null, "emission_peak_if_radiative_eV": 1.17, "emission_width_at_300_K_eV": 0.18}}, "ground_state": {"method": "r²SCAN", "program": "our DFT code", "energy_above_hull_meV_per_atom": 4, "magnetic_order": "none"}, "notes_on_the_results": {"notes": ["Aligned by the mean electrostatic potential, HSE06's valence-band top lies 0.55 eV below r²SCAN's, and its conduction-band bottom 0.22 eV above r²SCAN's, whose gap is 1.04 eV with the supercell's settings. Unless it is said below, a deep level stays put while those edges move, so its depth changes by that edge's shift.", "At a charge of 0, with four unpaired electrons and 92% of the atoms' spin on one Fe, it has 4 Se at 2.46 Å, where Zn had 4 Se at 2.45 Å. At a charge of −1, with three unpaired electrons and 96% of the atoms' spin on one Fe, it has 4 Se at 2.43 Å, where Zn had 4 Se at 2.45 Å. At a charge of +1, with five unpaired electrons and 80% of the atoms' spin on one Fe, it has 4 Se at 2.43 Å, where Zn had 4 Se at 2.45 Å.", "These energies put the crystal 4 meV per atom above its competing phases of other formulas, which is within the functional's error, so it is taken as level with them, which narrows the chemical potentials' range or fixes them.", "At a charge of +1 the defect can capture an electron from the conduction-band bottom, which frees 1.29 eV. The atoms then move, by 1.1 amu^½ Å in mass-weighted distance, and give 0.12 eV to phonons, so the emission peaks at 1.17 eV. Of that relaxation, 0.06 eV is the correction for the cell's size, mostly for the ions' polarisation beyond it. The motion and its forces are only those within the cell. They relax too little within the cell for the phonons' energy to be told from noise, but by a classical estimate the band is 0.18 eV wide at half its height at 300 K. As it came, that energy is 25 meV, for a Huang–Rhys factor of 4.6, which is only for information. The two states' parabolas cross 2.9 eV up, which is the classical barrier to capture without light. Any error in HSE06's gap passes into these energies. This isn't the light of a transition within Fe's own d or f shells, which wasn't calculated. With so little relaxation the barrier can't be told from noise either. In our tests in GaN, this method's emission peaks were 0.15 to 0.9 eV too low.", "Where Fe has a partly filled d or f shell, its levels are less sure, since r²SCAN misplaces such a shell. At a charge of +2 a state with four unpaired electrons lay lowest in PBEsol, but had some of its charge in a band. So the one that was kept, with no unpaired electrons, may be an excited state, and that charge more stable than it seems.", "With the Fermi level at the valence-band top, the formation energy is 1.16 eV at a charge of +2 and 5.16 eV at −2. By these runs those charges are never stable, and in a larger cell the defect may not keep them.", "With the Fermi level less than 0.28 eV above the valence-band top its energy is below zero, so it would form until it had pushed the Fermi level back.", "The level (+1/0) lies inside r²SCAN's own valence band, and would leave the gap if it moved with that edge to HSE06's. The level (0/−1) lies inside r²SCAN's own conduction band, and would leave the gap if it moved with that edge to HSE06's. The level (0/−1) lies so near the conduction-band bottom that the charge −1 may not be stable. An electron that might trap itself beside it wasn't sought. Only the nearest neighbours are listed, so longer bonds may be left out."]}, "run_times": {"this_property": ["Our DFT code, r²SCAN single point (8 atoms, 75 k-points): 8 s on 4 vCPUs (Intel Xeon 6975P-C).", "Our DFT code, HSE06 single point (8 atoms, 75 k-points): 33 s on 16 vCPUs (AMD EPYC).", "Our DFT code, r²SCAN single point with band energies (8 atoms, 5×5×5 k-mesh, bands at 4 k-points): 11 s on 4 vCPUs (AMD EPYC).", "Our DFT code, r²SCAN DFPT Γ-point phonons, permittivity and Born charges with their ground state (8 atoms, 147 k-points, 8×8×8 k-mesh for the density and further k-points of its own for the field's response): 67 s on 16 vCPUs (AMD EPYC).", "pydefect, finite-size charge corrections, 25 runs: 2 to 3 s each on 4 vCPUs (AMD EPYC), summing to 56 s.", "Its runs, timed or not, include those on the perfect crystal, and any on an element, but not those behind its hull of competing phases."]}}